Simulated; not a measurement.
{"formula": "GeSi3", "space_group": "P-4m2", "property": "lattice thermal conductivity", "of": {"temperature_K": 300}, "method": {"name": "the phonons' Boltzmann equation with three-phonon, four-phonon and isotope scattering, and wave-like tunnelling between branches, on forces from r²SCAN", "program": "The DFT code, phono3py 4.13 and FourPhonon 1.3, with our own scripts for the force constants", "known_error": "In our test of r²SCAN near 300 K on 44 crystals that are bonded in three dimensions, it lay typically 13% above single crystals' measured values and 50% above polycrystals', and one in ten was off by a factor of 2."}, "notes": ["The conductivity is the ordered model's. Scattering by disorder is left out, so the disordered alloy's may be several times lower, above all where it mixes unlike masses.", "The conductivity is a mean over directions, for the perfect lattice as it is at 0 K, whether or not that survives to this temperature.", "The force constants were fitted to the forces in 128 randomly displaced supercells, with Born charges found by perturbation theory with r²SCAN.", "The strongest bonds set the cubic forces' share, which says little of a loosely held atom.", "The carriers' medians are weighted by the heat that each mode carries, and that of the free path needn't be the product of the other two. These medians follow whichever modes still carry the heat, so more scattering can raise them.", "Branches are counted from the lowest at each wavevector.", "The phonons' mesh has 3,757 wavevectors, and a listed mode's share of the heat is that of all its equivalent wavevectors together. The modes nearest Γ also stand for the longer waves that the mesh misses, so their shares, and those of the lowest frequencies, depend on the mesh.", "The grains' walls are taken to scatter every phonon.", "Wavevectors q are in the reciprocal axes of the conventional cell."], "values": {"conductivity_W_per_m_K": 85, "conductivity_by_axis_W_per_m_K": {"a": 92, "b": 92, "c": 70}, "isotopically_pure_conductivity_W_per_m_K": 95, "conductivity_in_100_nm_grains_W_per_m_K": 22, "lattice_thermal_diffusivity_mm2_per_s": 51, "isochoric_heat_capacity_MJ_per_m3_K": 1.65, "heat_carriers": {"median_free_path_nm": 1200, "median_speed_km_per_s": 3.9, "median_lifetime_ps": 270, "percent_of_heat_capacity_that_carries_half_the_heat": 0.59}, "frequency_below_which_heat_is_carried_cm-1": {"50%": 62, "90%": 163}, "percent_of_heat_by_frequency_cm-1": {"0 to 20": 4, "20 to 40": 18, "40 to 60": 27, "60 to 80": 15, "80 to 100": 8, "100 to 120": 6, "120 to 140": 5, "140 to 160": 5, "160 to 180": 4, "180 to 200": 3, "over 200": 4}, "percent_of_heat_by_branch": {"1": 38, "2": 25, "3": 21, "4": 9, "5": 6, "6": 1, "7 to 12": 1}, "modes_that_carry_the_most_heat": [{"branch": 1, "at": "q = (1/17, 0, 0)", "equivalent_wavevectors": 4, "frequency_cm-1": 19, "speed_km_per_s": 3.8, "lifetime_ps": 2500, "percent_of_heat": 4.4}, {"branch": 3, "at": "q = (1/17, 0, 0)", "equivalent_wavevectors": 4, "frequency_cm-1": 39, "speed_km_per_s": 7.4, "lifetime_ps": 540, "percent_of_heat": 3.7}, {"branch": 3, "at": "q = (1/17, 0, 1/13)", "equivalent_wavevectors": 8, "frequency_cm-1": 54, "speed_km_per_s": 7.6, "lifetime_ps": 300, "percent_of_heat": 3.4}, {"branch": 1, "at": "q = (1/17, 0, 1/13)", "equivalent_wavevectors": 8, "frequency_cm-1": 28, "speed_km_per_s": 3.9, "lifetime_ps": 960, "percent_of_heat": 3.0}, {"branch": 3, "at": "q = (0, 0, 1/13)", "equivalent_wavevectors": 2, "frequency_cm-1": 33, "speed_km_per_s": 7.0, "lifetime_ps": 990, "percent_of_heat": 2.6}, {"branch": 1, "at": "q = (1/17, 1/17, 1/13)", "equivalent_wavevectors": 8, "frequency_cm-1": 33, "speed_km_per_s": 4.1, "lifetime_ps": 840, "percent_of_heat": 2.5}, {"branch": 1, "at": "q = (2/17, 1/17, 1/13)", "equivalent_wavevectors": 16, "frequency_cm-1": 51, "speed_km_per_s": 4.4, "lifetime_ps": 430, "percent_of_heat": 2.5}, {"branch": 3, "at": "q = (1/17, 1/17, 0)", "equivalent_wavevectors": 4, "frequency_cm-1": 50, "speed_km_per_s": 6.8, "lifetime_ps": 470, "percent_of_heat": 2.2}], "heat_capacity_weighted_anharmonic_linewidth_percent_of_frequency": 0.34, "cubic_forces_at_classical_thermal_displacements_percent_of_harmonic": 14, "four_phonon_percent_of_heat_carrying_phonons_scattering": 6, "tunnelling_percent_of_conductivity": 0}, "measured": ["Measured on Si0.75Ge0.25 (alloy, amorphous): thermal conductivity 0.76 W/(m K) (298 K, cross-plane, sputtered film).", "Measured on Si0.75Ge0.25 (alloy, amorphous): thermal conductivity 0.76 W/(m K) (298 K, sputtered film, out-of-plane).", "Measured on Si0.75Ge0.25 (alloy, amorphous): thermal conductivity 0.76 W/(m K) (film, differential 3-omega)."], "structure": {"cell": {"a": 3.885, "c": 5.493}, "sites": [["Ge", "1a", 0, 0, 0], ["Si", "1c", 0.5, 0.5, 0.5], ["Si", "2g", 0, 0.5, 0.2549]], "relaxed_in": "r²SCAN", "starting_structure": "an ordered model of a disordered alloy, made by putting other elements into a structure from the Materials Project or the Crystallography Open Database and relaxing it with the learned potential PET-OMat"}, "ground_state": {"method": "r²SCAN", "program": "dft", "energy_above_hull_meV_per_atom": 8, "magnetic_order": "none"}, "notes_on_the_results": {"notes": ["The conductivity would be 7% higher without four-phonon scattering, and 2% lower in the relaxation-time approximation.", "Our own correction for the longest sound waves, which phono3py's mesh samples poorly, gives 12% of the conductivity.", "A separate calculation of its harmonic spectrum, by frozen waves, found no imaginary mode at its own wavevectors.", "The remaining notes are on the crystal's structure and ground state.", "At its size, the gap in r²SCAN is typically 20 to 40% too narrow, by our tests, and can be under half the real one."]}, "run_times": {"this_property": ["Drawing of randomly displaced supercells: 2 s on 4 vCPUs (AMD EPYC).", "r²SCAN single point, 120 runs: from 7 s (16 atoms, 3×3×3 k-mesh) to 18 s (32 atoms, 12 k-points) on 4 vCPUs (AMD EPYC), summing to 22 min.", "r²SCAN single point, 12 runs: from 5 s (28 atoms, 18 k-points) to 12 s (32 atoms, 3×3×3 k-mesh) on 16 vCPUs (AMD EPYC), summing to 82 s.", "r²SCAN DFPT permittivity and Born charges with their ground state (4 atoms, 256 k-points, 1,372-point k-mesh for the density and further k-points of its own for the field's response): 26 s on 4 vCPUs (AMD EPYC).", "phono3py and FourPhonon, phonon Boltzmann transport with three-phonon scattering and randomly sampled four-phonon processes, after a fit of force constants to given forces (4 atoms, 3,757 three-phonon q-points): 2.5 min on 16 vCPUs (AMD EPYC).", "Together these used 2.5 vCPU-hours."]}}